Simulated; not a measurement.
{"formula": "CsNaCeS3", "space_group": "P2_1/m", "property": "effective masses", "method": {"name": "r²SCAN+rVV10 without spin–orbit coupling or phonons, as the bare bands' conductivity masses, averaged over each edge's carriers at 300 K", "program": "The DFT code and BoltzTraP2 26.3.1"}, "notes": ["A carrier's mass is the harmonic mean over directions.", "The distance to the next band is the least at one k-point, among the states within 0.1 eV of the edge.", "A density-of-states mass gives the effective density of states at 300 K, and can lie under the conductivity mass where a band isn't parabolic.", "Values are capped at 50 mₑ. A heavier mass is only rough, and the interpolation's noise can make it far too light.", "Coordinates of k are in the reciprocal axes of the conventional cell.", "The remaining notes are on the crystal's structure and ground state.", "r²SCAN leaves the 4f electron of trivalent Ce at the Fermi level, which can make an insulator a metal. A partly filled 4f shell has several states in r²SCAN, and a calculation can end in one that is up to 0.1 eV per atom above the lowest.", "The gap in r²SCAN+rVV10 is typically 20 to 30% too narrow, by our tests."], "caution": "Some of these results are doubtful; see the notes after them.", "structure": {"cell": {"a": 8.949, "b": 4.278, "c": 9.901, "beta": 107.49}, "sites": [["Cs", "2e", 0.2351, 0.25, 0.2668], ["Na", "2e", 0.0689, 0.25, 0.6032], ["Ce", "2e", 0.6807, 0.25, 0.1444], ["S", "2e", 0.1358, 0.25, 0.8829], ["S", "2e", 0.5234, 0.25, 0.8595], ["S", "2e", 0.7681, 0.25, 0.4256]], "relaxed_in": "r²SCAN+rVV10", "starting_structure": "a calculated one from the Alexandria database"}, "values": {"electron_mass_mₑ": "over 50", "electron_masses_by_direction_mₑ": {"along b": 38, "along a": "over 50", "normal to the ab plane": "over 50"}, "electron_density_of_states_mass_mₑ": 27, "effective_density_of_conduction_states_at_300_K_per_cm3": 3.5e+21, "conduction_bottom_at": "Γ", "distance_to_the_next_conduction_band_eV": 0.0, "hole_mass_mₑ": 4.0, "hole_masses_by_direction_mₑ": {"along b": 2.6, "along [101]": 3.8, "at 7° from [10−1]": 10}, "hole_density_of_states_mass_mₑ": 3.5, "effective_density_of_valence_states_at_300_K_per_cm3": 1.6e+20, "valence_top_at": "Γ", "distance_to_the_next_valence_band_eV": 0.01}, "ground_state": {"method": "r²SCAN+rVV10", "program": "dft", "energy_above_hull_meV_per_atom": 104, "magnetic_order": "none"}, "notes_on_the_results": {"notes": ["Electrons, whose edge lies at Γ: 38.4 mₑ along b, 1500 along a and 4400 normal to the ab plane, with a harmonic mean of 110. Their density-of-states mass, with all bands and valleys, is 27.0 mₑ. At the edge's own wavevector, the next band lies 0.05 eV higher. Among the states within 0.1 eV of the edge, that vertical distance falls to zero.", "HSE06 puts the conduction bottom at zone-boundary point k = (0.5, 0.5, −0.5), so the electrons' masses may differ from these.", "With spin–orbit coupling the conduction bottom is at a point near k = (0.5, 0.42, −0.5), so the electrons' masses may differ from these.", "The conduction band may be cerium's 4f, which r²SCAN misplaces.", "The remaining notes are on the crystal's structure and ground state.", "Its Ce comes out tetravalent, with no moment, which is doubtful in a compound without N, O, F or Cl: in our tests Ce was trivalent in all 30 such compounds that had a gap and a measured structure, though most of their formulas ask for that. So the real crystal, if it exists, may have moments on Ce, and then a narrower gap or none, whatever the method's usual error."], "on_the_method": {"known_error": "We have no test on bands as narrow as its electrons' and holes', whose masses depend strongly on the functional, and whose real carriers often hop as small polarons."}}, "run_times": {"this_property": ["r²SCAN+rVV10 single point with band energies, 4 runs (12 atoms, 24 k-points): from 10 s (bands at 48 k-points) to 45 s (bands at 320 k-points) on 16 vCPUs (Intel Xeon), summing to 98 s.", "r²SCAN+rVV10 single point with band energies (12 atoms, 24 k-points, bands at 10 k-points): 19 s on 4 vCPUs (Intel Xeon).", "BoltzTraP2, band interpolation and Boltzmann transport (12 atoms, 20 bands, 272 irreducible k-points): 12 s on 4 vCPUs (AMD EPYC).", "Together these used 28 vCPU-minutes."]}}